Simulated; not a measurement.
{"formula": "C8H8Cl2N4", "space_group": "P-1", "property": "orbital make-up of the electronic states", "method": {"name": "r²SCAN+rVV10, with Löwdin's projections of the states", "program": "our DFT code", "known_error": "In our tests on 61 crystals, our DFT code and VASP agreed within 0.05 eV on a centre and 1 point on a share nine times in ten, but another choice of orbitals often changes a share by 10 to 60% of itself, and typically moves a centre by 0.1 eV, or by 0.3 for an early metal's d and 0.7 for a metal's p."}, "notes": ["Our DFT code projects the states on free atoms' orbitals, made orthogonal by Löwdin's method, and our own script averages over energy, so counts and shares are approximate.", "A shell's centre is the mean energy of the middle 80% of its filled states, over all its element's atoms, and its marks are the means around their 10% and 90% points. Its count includes its share of the bonds, so a formally empty shell has one too.", "Energies are from the valence-band top, and states are counted down to −12 eV. A shell may have gaps between its marks, so its centre is a mean and needn't be a level. Weight in a distant band can pull a mark far out, and the centre too.", "The shares of the highest filled and the lowest empty state are means over any states that are degenerate with them. Those within 0.3 eV can differ, since a flatter band nearby can outweigh that state.", "The rest of the states lies in shells that aren't named, such as most elements' outer s, or in no orbital, as between the atoms.", "The remaining notes are on the crystal's structure and ground state.", "In a crystal of molecules, the gap in r²SCAN+rVV10 was typically 35 to 45% narrower than by G₀W₀ in our tests."], "caution": "Some of these results are doubtful; see the notes after them.", "structure": {"cell": {"a": 6.913, "b": 8.217, "c": 8.906, "alpha": 70.1, "beta": 83.34, "gamma": 72.98}, "sites": [["C", "2i", 0.0663, 0.309, 0.4208], ["C", "2i", 0.2381, 0.0449, 0.9061], ["C", "2i", 0.2375, 0.2983, 0.9427], ["C", "2i", 0.2539, 0.4886, 0.0485], ["C", "2i", 0.2606, 0.2075, 0.1093], ["C", "2i", 0.2744, 0.313, 0.3453], ["C", "2i", 0.2761, 0.0253, 0.1617], ["C", "2i", 0.3457, 0.4615, 0.366], ["H", "2i", 0.0442, 0.5633, 0.6333], ["H", "2i", 0.0161, 0.2018, 0.4051], ["H", "2i", 0.0738, 0.2853, 0.5483], ["H", "2i", 0.2377, 0.5923, 0.317], ["H", "2i", 0.2575, 0.6121, 0.0651], ["H", "2i", 0.355, 0.4368, 0.4936], ["H", "2i", 0.3836, 0.1837, 0.3981], ["H", "2i", 0.4939, 0.4665, 0.3096], ["N", "2i", 0.2237, 0.2171, 0.8385], ["N", "2i", 0.2346, 0.4733, 0.9081], ["N", "2i", 0.2644, 0.9436, 0.0593], ["N", "2i", 0.2706, 0.3344, 0.1739], ["Cl", "2i", 0.2267, 0.9262, 0.7797], ["Cl", "2i", 0.3147, 0.8939, 0.3588]], "relaxed_in": "r²SCAN+rVV10", "starting_structure": "a measured one from the Crystallography Open Database"}, "values": {"filled_shells": {"C 2p": {"electrons_per_atom": 2.6, "centre_eV": -4.96, "lower_mark_eV": -9.6, "upper_mark_eV": -1.4}, "H 1s": {"electrons_per_atom": 0.7, "centre_eV": -5.08, "lower_mark_eV": -11.2, "upper_mark_eV": -2.3}, "N 2p": {"electrons_per_atom": 3.6, "centre_eV": -4.11, "lower_mark_eV": -10.2, "upper_mark_eV": -0.7}, "Cl 3p": {"electrons_per_atom": 5.0, "centre_eV": -3.0, "lower_mark_eV": -6.4, "upper_mark_eV": -1.4}}, "shares_within_0.3_eV_of_the_valence_band_top_percent": {"C 2p": 50, "N 2p": 30, "Cl 3p": 17, "H 1s": 1, "the rest": 1}, "shares_within_0.3_eV_of_the_conduction_band_bottom_percent": {"C 2p": 60, "N 2p": 31, "Cl 3p": 4, "the rest": 5}, "shares_of_the_highest_filled_state_percent": {"C 2p": 58, "N 2p": 25, "Cl 3p": 15, "H 1s": 1, "the rest": 1}, "shares_of_the_lowest_empty_state_percent": {"C 2p": 59, "N 2p": 33, "Cl 3p": 3, "the rest": 5}}, "ground_state": {"method": "r²SCAN+rVV10", "program": "our DFT code", "energy_above_hull_meV_per_atom": 302, "magnetic_order": "none"}, "notes_on_the_results": {"notes": ["What a shell has below the lowest energy that is counted, as in the 2s bands of N, O and F, is left out, so its count can be short. That limit may run through a band here, so the marks and centres of H 1s and N 2p may depend on it."]}, "run_times": {"this_property": ["Our DFT code, r²SCAN+rVV10 single point with density of states (44 atoms, 48 k-points, 504-point k-mesh for the density of states): 1.7 min on 16 vCPUs (AMD EPYC)."]}}